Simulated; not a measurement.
{"formula": "BeMnSi2O6", "space_group": "C2/c", "property": "relaxed structure and formation energy", "method": {"name": "r²SCAN+U (U = 1.7 eV on Mn)", "program": "dft", "known_error": "On oxides and halides with a U in our tests, it missed measured formation enthalpies by 0.03 eV per atom and volumes by 1% on average. Its competing phases and elements may have used any of our builds. Put on one zero, their energies agreed within 0.13 meV per atom in nine of ten, but about one magnetic run in fifty ended in another state."}, "notes": ["A learned potential took the relaxation's first steps, and DFT finished it. No distortion of lower symmetry was looked for, except any that an order of spins or orbitals brings, so the crystal may be unstable against one.", "The hull is built from a list of measured and predicted phases of these elements, in the same method. Most of those were relaxed by a learned potential and then loosely by DFT, which in a few left the potential's cell as it was.", "The energies of the metals with a U, and of O₂, F₂ and Cl₂, each have a shift that is fitted to measured formation enthalpies.", "A label such as O1 counts that element's sites, in the structure's order.", "The formation energy is relative to hcp Be, Mn's fitted energy, diamond Si and O₂'s fitted energy.", "Our list of phases has no other structure of this formula, so none was compared.", "Its gap is called direct or indirect in the zone of the magnetic cell, which is twice as large as the crystal's primitive cell and folds its bands.", "In our tests on oxides of divalent Mn or Ni, the gap in r²SCAN with a U was mostly too narrow, by up to 1.8 eV.", "r²SCAN+U can choose the wrong magnetic order, or give one to a crystal that really has none."], "structure": {"cell": {"a": 9.617, "b": 9.355, "c": 5.253, "beta": 113.98}, "sites": [["Be", "4e", 0, 0.2004, 0.25], ["Mn", "4e", 0, 0.8763, 0.25], ["Si", "8f", 0.1942, 0.4143, 0.6792], ["O", "8f", 0.0998, 0.2704, 0.5529], ["O", "8f", 0.1197, 0.0965, 0.1821], ["O", "8f", 0.1523, 0.4656, 0.9362]], "relaxed_in": "r²SCAN+U (U = 1.7 eV on Mn)", "before_relaxation": {"source": "a calculated one from the Alexandria database", "space_group": "C2/c", "cell": {"a": 9.799, "b": 9.48, "c": 5.321, "beta": 114.6}, "sites": [["Be", "4e", 0, 0.2009, 0.25], ["Mn", "4e", 0, 0.8739, 0.25], ["Si", "8f", 0.1961, 0.4141, 0.6746], ["O", "8f", 0.0993, 0.2714, 0.5523], ["O", "8f", 0.1186, 0.0984, 0.1826], ["O", "8f", 0.1551, 0.4689, 0.9278]]}}, "values": {"formation_energy_eV_per_atom": -2.889, "energy_above_hull_meV_per_atom": 18, "band_gap_eV": 4.04, "gap_is_direct": true, "least_direct_gap_eV": 4.04, "density_g_per_cm3": 3.32, "volume_Å3_per_atom": 10.79, "magnetic_order": "antiferromagnetic", "kind_of_order_is_decided_in_this_method": true, "net_moment_μB_per_formula_unit": 0.0, "dimensions_of_bonding": 3, "is_polar": false, "nearest_neighbours_Å": {"Si–O": 1.61, "Be–O": 1.63, "Mn–O": 2.1}, "neighbours": {"Be": "4 O (2 at 1.63 and 2 at 1.65 Å) [BeO₄ tetrahedron, angles 102 to 132°]", "Mn": "6 O (2 at 2.10, 2 at 2.16 and 2 at 2.46 Å)", "Si": "4 O at 1.61 to 1.64 Å [SiO₄ tetrahedron, angles 104 to 118°]", "O1": "1 Si at 1.61 Å, 1 Be at 1.63 Å and 1 Mn at 2.16 Å", "O2": "1 Si at 1.64 Å, 1 Be at 1.65 Å and 2 Mn at 2.10 and 2.46 Å", "O3": "2 Si at 1.62 and 1.63 Å (142° apart)"}, "shortest_distances_of_other_pairs_Å": {"Be–Mn": 2.72, "Be–Si": 3.01, "Si–Si": 3.08, "Mn–Si": 3.26, "Mn–Mn": 3.5}, "lowest_mixture_of_other_formulas": [{"formula": "MnSiO3", "space_group": "P-1", "share_of_atoms": 0.5, "formation_energy_eV_per_atom": -2.711, "structure_is_from": "the Materials Project"}, {"formula": "Be2SiO4", "space_group": "R-3", "share_of_atoms": 0.35, "formation_energy_eV_per_atom": -3.096, "structure_is_from": "the Materials Project"}, {"formula": "SiO2", "space_group": "P3_221", "share_of_atoms": 0.15, "formation_energy_eV_per_atom": -3.12, "structure_is_from": "the Materials Project"}], "energy_above_that_mixture_meV_per_atom": 18}, "notes_on_the_results": {"notes": ["Through its 4 O, Be shares edges with 3 Mn, and corners with 4 Si. Through its 6 O, Mn shares edges with 3 Be and 2 Mn, and corners with 6 Si. Through its 4 O, Si shares corners with 2 Be, 3 Mn and 2 Si (Si–O–Si 142°).", "Occupations of the d shells' natural orbitals, out of 1 for each spin, with U = 1.7 eV on Mn: Mn, majority 1.00 × 3, 0.99 × 2 and minority 0.09, 0.07, 0.03, 0.02 × 2."]}, "run_times": {"relaxation_and_ground_state": ["The learned potential PET-OMat, first guess at the structure, which DFT may not use (20 atoms): 8 s on 4 vCPUs (Intel Xeon).", "r²SCAN+U single point, 5 runs (20 atoms, spin-polarised): from 12 s (48 k-points, light settings) to 19 s (45 k-points, light settings) on 4 vCPUs (Intel Xeon), summing to 76 s.", "r²SCAN+U single point, 13 runs (spin-polarised): from 7 s (40 atoms, 24 k-points, light settings) to 45 s (40 atoms, 84 k-points) on 16 vCPUs (Intel Xeon), summing to 3.5 min.", "r²SCAN+U relaxation (20 atoms, 45 k-points, spin-polarised, 6 steps): 14 s on 16 vCPUs (Intel Xeon).", "r²SCAN+U single point with band energies, 2 runs (40 atoms, 84 k-points, spin-polarised): 34 s (bands at 10 k-points) and 77 s (bands at 67 k-points) on 16 vCPUs (Intel Xeon).", "Together these used 95 vCPU-minutes."]}}